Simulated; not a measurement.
{"formula": "PaCl5", "space_group": "C2/c", "property": "spin–orbit splittings at the band edges", "method": {"name": "r²SCAN with spin–orbit coupling", "program": "dft", "known_error": "In our tests on 11 semiconductors with no atom heavier than tellurium, r²SCAN's split-off energies were typically 5% under the measured ones (in Carrier and Wei, arXiv:cond-mat/0403409), while its gaps are usually too narrow, and its spin splittings have had only one test against measurement (Sakano et al., arXiv:1205.3005)."}, "notes": ["The bands, and so the gap, were made self-consistent with spin–orbit coupling, with no atom moved.", "The crystal has an inversion, which with time reversal keeps every level twofold, so no band's spins are split.", "Coordinates of k are in the reciprocal axes of the conventional cell.", "The remaining notes are on the crystal's structure and ground state.", "Few compounds of Pa have been made, so a missing competing phase is likelier than usual.", "Where empty 5f levels set the gap, that in r²SCAN+rVV10 can be far narrower than a hybrid functional's, and we haven't tested it against measurement.", "With spin–orbit coupling a gap in r²SCAN+rVV10 is usually too narrow, so it needn't be nearer the real one than the gap without."], "values": {"r²SCAN_gap_without_the_coupling_eV": 2.65, "r²SCAN_gap_with_the_coupling_eV": 2.4, "valence_top_at": "zone-boundary point k = (0, 1, 0)", "conduction_bottom_at": "zone-boundary point k = (0, 1, 0)", "valence_spin_splitting_meV": 0, "valence_spin_splitting_coefficient_α_eV_Å": 0, "conduction_spin_splitting_meV": 0, "conduction_spin_splitting_coefficient_α_eV_Å": 0}, "structure": {"cell": {"a": 7.883, "b": 11.307, "c": 8.41, "beta": 106.9}, "sites": [["Pa", "4e", 0, 0.0727, 0.25], ["Cl", "4e", 0, 0.2939, 0.25], ["Cl", "8f", 0.0097, 0.131, 0.9374], ["Cl", "8f", 0.1717, 0.4326, 0.6573]], "relaxed_in": "r²SCAN+rVV10", "starting_structure": "a measured one from the Crystallography Open Database"}, "ground_state": {"method": "r²SCAN+rVV10", "program": "dft", "energy_above_hull_meV_per_atom": 0, "magnetic_order": "none"}, "notes_on_the_results": {"notes": ["Without the coupling, neither edge is a threefold level that lies clear of the other bands, so no split-off energy is given."]}, "run_times": {"this_property": ["r²SCAN single point, 2 runs (12 atoms): 15 s (24 k-points) and 50 s (120 k-points) on 4 vCPUs (AMD EPYC).", "r²SCAN single point with band energies (12 atoms, 24 k-points, bands at 76 k-points): 17 s on 16 vCPUs (AMD EPYC).", "r²SCAN single point with band energies, 2 runs (12 atoms, 24 k-points): 22 s (bands at 33 k-points) and 26 s (bands at 30 k-points) on 4 vCPUs (AMD EPYC).", "r²SCAN+SOC single point with band energies (12 atoms, 24 k-points, with a search for the band edges over many further k-points): 4.8 min on 16 vCPUs (AMD EPYC).", "Together these used 89 vCPU-minutes."]}}